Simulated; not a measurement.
{"formula": "LiMoP2O7", "space_group": "P2_1", "property": "a calculation that gave no result", "of": {"calculation": "magnetocrystalline anisotropy", "settings": {"functional": "r2SCAN", "self-consistent": false}}, "method": {"name": "magnetocrystalline anisotropy, for the crystal as relaxed in r²SCAN+U (U = 2.7 eV on Mo)", "program": "dft"}, "notes": ["The remaining notes are on the crystal's structure and ground state.", "The gap in r²SCAN+U may be too narrow, but a U on Mo or W can also open a gap in a crystal that is really a metal.", "r²SCAN+U can choose the wrong magnetic order, or give one to a crystal that really has none."], "caution": "The crystal's structure or ground state is in some doubt; see the notes after the results.", "structure": {"cell": {"a": 4.908, "b": 8.441, "c": 7.082, "beta": 109.04}, "sites": [["Li", "2a", 0.1858, 0, 0.1679], ["Mo", "2a", 0.2105, 0.6446, 0.225], ["P", "2a", 0.2074, 0.9315, 0.5795], ["P", "2a", 0.406, 0.3229, 0.034], ["O", "2a", 0.0582, 0.4617, 0.3636], ["O", "2a", 0.1388, 0.8487, 0.379], ["O", "2a", 0.2099, 0.1784, 0.9943], ["O", "2a", 0.237, 0.4773, 0.0093], ["O", "2a", 0.3808, 0.0811, 0.5831], ["O", "2a", 0.391, 0.826, 0.0883], ["O", "2a", 0.4054, 0.8046, 0.7361]], "relaxed_in": "r²SCAN+U (U = 2.7 eV on Mo)", "starting_structure": "a measured one from the Crystallography Open Database"}, "ground_state": {"method": "r²SCAN+U", "program": "dft", "energy_above_hull_meV_per_atom": 0, "magnetic_order": "ferromagnetic", "kind_of_order_is_decided_in_this_method": false}, "notes_on_the_results": {"notes": ["The anisotropy is not settled, since second variation couldn't be solved, and self-consistent runs alone aren't made for an order of so low a symmetry. The finest k-mesh has 40 points, with a smearing of 0.05 eV.", "The remaining notes are on the crystal's structure and ground state.", "The magnetic order is undecided, since the lowest states are too close to rank with confidence.", "The gap depends on the order: in r²SCAN+U and on the same k-points, another state, with opposed spins and no net moment, has a gap that is 0.19 eV wider."]}, "run_times": {"this_calculation": ["r²SCAN single point with force-theorem magnetic anisotropy, stopped by an error (22 atoms, 40 k-points, spin-polarised): 48 s on 16 vCPUs (AMD EPYC).", "r²SCAN single point (22 atoms, 40 k-points, spin-polarised): 50 s on 4 vCPUs (AMD EPYC).", "pymatgen, Ewald sums of magnetic dipoles: 1 s on 4 vCPUs (AMD EPYC).", "Together these used 16 vCPU-minutes."]}}